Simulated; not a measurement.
{"step": "HI* → H* + I*", "face": "PtSi(011)", "about": "Part of a network of reactions for the thermal atomic layer deposition of PtSi on itself. The slab was cut from the crystal at rev-vdW-DF2's lattice (a = 5.657, b = 3.626, c = 5.967 Å), and is 8.2 Å thick, with its lowest 50% of atoms held and Si outermost. In rev-vdW-DF2 it had the lowest surface energy of 37 endings of 9 low-index faces that aren't polar, each in its smallest cell, at chemical potentials midway between those of the film's equilibria with its two neighbouring solids. In rev-vdW-DF2's tests of this slab with Cl, CO and an adatom, a finer k-mesh than the energies' moved an energy of adsorption by up to 0.02 eV (1.4%), and more held layers by 0.11 eV (9.7%), where the percentages are of those energies' mean size.", "method": "Plane-wave PAW DFT in our DFT code. rev-vdW-DF2 made the structures and vibrations, from starts that learned potentials proposed, and r²SCAN+rVV10, optB88-vdW and RPBE are single points on those structures. optB88-vdW is close kin to rev-vdW-DF2, so their agreement shows little, and RPBE has no dispersion, so it binds large fragments too weakly. A star marks what is adsorbed. Each fragment is alone in its cell on a clean face, where a film that grows is crowded and rough. Energies are electronic, with no zero-point energy unless they say so. The slab is Pt48Si48, with its lowest 48 atoms held, in a cell of 1.58 nm² by 25 Å, with a dipole correction. Its k-mesh is 2×2 shifted for structures and 2×2 shifted for energies, which are extrapolated from a Gaussian smearing of 0.2 eV. Each energy had a search for lower electronic states. rev-vdW-DF2's also tested for a magnet, and the other methods have spin only where it found one. Wavenumbers are with the slab held still, so by the reduced mass the stretch of a bond to one of its atoms is too low, by up to about half where that atom is much the lighter. Reactants and products are each at their lowest found, and apart, from runs that aren't among those timed here. Free molecules and solids were relaxed in rev-vdW-DF2 too, in cells and meshes of their own, and each method has one cutoff for them and the slab. Atoms count as bonded within 1.22 times the sum of their covalent radii plus 0.1 Å, and hollows of different stacking aren't told apart.", "search": "The learned potential PET-MAD began 18 scans and 40 guesses with the bonds half made, and refined the lowest, which it also tried at 24 other places. Another learned potential climbed from 32 copies of the lowest tops. DFT tried 3 of the lowest paths, and a lower one may exist. Moves between sites and conformers are taken to be faster than the step. One calculator jumped between all these structures, which is the likely cause of any warning on its trajectory's energy.", "known_errors": ["Against 15 barriers of small molecules on Ru, Rh, Ir and NiAl, derived from measurements (three are those of functionals that match molecular beams, one of them RPBE), the mean absolute error was 0.41 eV (46% of the mean size) in rev-vdW-DF2, 0.50 (55%) in r²SCAN+rVV10, 0.35 (39%) in optB88-vdW and 0.16 (18%) in RPBE. On average rev-vdW-DF2 put the 7 from the gas 0.56 eV (77%) too low, the 5 splittings on the surface 0.29 eV (31%) too low and the 3 recombinations 0.28 eV (22%) too high. In rev-vdW-DF2, 29 differences between them of over 0.2 eV (0.87 on average) were 58% off, and 86% had the right sign. So rev-vdW-DF2 missed our pass mark (0.2 eV and 25%, with differences under 50% off and 85% right in sign). RPBE met it. Trends between faces are barely tested. No measured case had a halogen, a precursor or a large ligand, or was on Mo or a silicide.", "A random 162 steps were searched again on PET-MAD alone, about three times as hard and from another seed. In rev-vdW-DF2 its top was over 0.1 eV lower (about 14% of a typical barrier) in 24, and that much higher in 11. Only 10 of the lower ones were converged saddles that lead to the products, and those were at most 0.5 eV lower.", "As a test of the program alone, VASP made r²SCAN+rVV10 single points on the same structures for 1099 steps of smaller fragments without spin. Its barriers differed from our DFT code's by a mean 0.004 eV (0.6% of their mean size), and by at most 0.03."], "outcome": "The top is a saddle that was converged on DFT's forces, with a negative curvature along its mode. DFT relaxations from its two sides gave the structures before and after it. Those could stop at 0.05 eV/Å, so either may be a shelf and no true minimum. The saddle's mode hardly changes the reacting I–H distance, so it's mainly another motion, such as a turn, a slide or an approach to the slab.", "top_above_the_reactants_eV": {"rev-vdW-DF2": -0.01, "r²SCAN+rVV10": 0.0, "optB88-vdW": 0.01, "RPBE": 0.07, "range": "0.08 eV, of values near zero (0.02 eV without RPBE)"}, "top_above_the_free_molecule_eV": {"rev-vdW-DF2": -0.29, "r²SCAN+rVV10": -0.31, "optB88-vdW": -0.33, "RPBE": 0.19, "range": "0.52 eV, 186% of their mean size (0.04 eV without RPBE)", "signs": "differ, but only by RPBE's"}, "reaction_energy_eV": {"rev-vdW-DF2": -1.96, "r²SCAN+rVV10": -2.3, "optB88-vdW": -1.94, "RPBE": -2.0, "range": "0.36 eV, 18% of their mean size (0.36 eV without RPBE)", "signs": "agree"}, "rates": {"about": "By transition-state theory, at kT/h over the highest in free energy of the top and the two sides, with no tunnelling, diffusion or count of equivalent paths. Where two fragments meet, a constant is per site, and is to be multiplied by both coverages. The adsorbate's atoms vibrate harmonically on a rigid slab, with imaginary modes and those under 50 cm⁻¹ raised to that, which understates the entropy of what is loosely bound.", "°C": [200, 300, 400], "forward": {"rev-vdW-DF2_zero_point_change_to_the_top_eV": -0.03, "rev-vdW-DF2_prefactor_over_the_top_at_300_°C_per_s": "4.3e+11", "log10_rate_constant_per_s": {"rev-vdW-DF2": [12.1, 12.0, 11.9], "r²SCAN+rVV10": [12.0, 11.9, 11.9], "optB88-vdW": [11.8, 11.8, 11.7], "RPBE": [11.2, 11.3, 11.3], "range": [0.9, 0.7, 0.6], "range_without_RPBE": [0.3, 0.2, 0.2]}}, "backward": {"rev-vdW-DF2_zero_point_change_to_the_top_eV": -0.08, "rev-vdW-DF2_prefactor_over_the_top_at_300_°C_per_s": "4.8e+12", "log10_rate_constant_per_s": {"rev-vdW-DF2": [-7.3, -3.8, -1.3], "r²SCAN+rVV10": [-11.0, -6.8, -3.9], "optB88-vdW": [-7.3, -3.8, -1.3], "RPBE": [-8.5, -4.8, -2.1], "range": [3.7, 3.0, 2.6], "range_without_RPBE": [3.7, 3.0, 2.6]}}, "from_the_gas": {"about": "Of an ideal gas that is trapped at every collision, and then either leaves or takes this step, on 15 sites a nm².", "collisions_per_site_and_s_at_10_Pa": [7100.0, 6500.0, 6000.0], "log10_chance_per_collision": {"rev-vdW-DF2": [-0.2, -0.4, -0.6], "r²SCAN+rVV10": [-0.1, -0.3, -0.5], "optB88-vdW": [-0.1, -0.2, -0.4], "RPBE": [-4.8, -4.4, -4.1], "range": [4.7, 4.2, 3.7], "range_without_RPBE": [0.1, 0.2, 0.2]}}}, "in_rev-vdW-DF2": {"apart": {"HI*": "no bond to the slab", "H*": "H to 1 Si", "I*": "I to 1 Si"}, "along_the_path": {"before": {"eV_against_the_top_on_the_structures_mesh": -0.01, "parting_I1–H2_Å": 1.71, "bonded": "no bond to the slab"}, "top": {"eV_against_the_top_on_the_structures_mesh": 0.0, "parting_I1–H2_Å": 1.75, "bonded": "no bond to the slab"}, "after": {"eV_against_the_top_on_the_structures_mesh": -1.04, "parting_I1–H2_Å": 3.18, "bonded": "I to 1 Si; H to 1 Pt"}}, "at_the_top": {"bonds_to_the_slab_Å": "none, and the nearest contact is 2.06 Å", "own_bonds_Å": {"I1–H2": 1.75}, "bader_charge_e": -0.1, "bader_charges_e": {"I1": -0.11, "H2": 0.01}, "work_function_eV": {"clean": 5.07, "with_it": 5.2}, "largest_move_of_a_slab_atom_Å": 0.06, "wavenumbers_cm-1": "21i 16 34 427 458 1148", "structure_Å": "I1 0.00 0.00 2.61; H2 0.43 0.19 0.92"}}, "notes": ["In RPBE the reactant lies above the free molecule at this structure, so that method's rates here mean little.", "No barrier was sought between the gas and its adsorbed state."], "run_times": ["a search for a fragment's poses with the learned potential PET-MAD (98 atoms): 168 s on 16 vCPUs (AMD EPYC).", "a search for a step's saddles with the learned potential PET-MAD (98 atoms): 977 s on 16 vCPUs (AMD EPYC).", "rev-vdW-DF2 search for a saddle and its ends in our DFT code, with the learned potential PET-MAD choosing the steps, 2 runs (98 atoms): 793 to 970 s each on 16 vCPUs (AMD EPYC).", "rev-vdW-DF2 relaxation of a slab in our DFT code (96 atoms): 43 s on 16 vCPUs (AMD EPYC).", "rev-vdW-DF2 single point on a slab in our DFT code, with a search for lower electronic states, 3 runs (96 to 98 atoms): 25 to 295 s each on 16 vCPUs (AMD EPYC).", "r²SCAN+rVV10 single point on a slab in our DFT code, with a search for lower electronic states, 2 runs (96 to 98 atoms): 137 to 158 s each on 16 vCPUs (AMD EPYC).", "optB88-vdW single point on a slab in our DFT code, with a search for lower electronic states, 2 runs (96 to 98 atoms): 42 to 77 s each on 16 vCPUs (AMD EPYC, Intel Xeon).", "RPBE single point on a slab in our DFT code, with a search for lower electronic states, 2 runs (96 to 98 atoms): 25 to 169 s each on 16 vCPUs (AMD EPYC, Intel Xeon).", "searches for saddles and their ends with a learned potential, and not DFT (98 atoms): 7 s on one shared H100.", "rev-vdW-DF2 force constants of an adsorbate by finite differences in our DFT code (98 atoms): 284 s on 16 vCPUs (AMD EPYC)."]}